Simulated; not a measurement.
{"material": "amorphous Sb₂₂As₂₀S₃₂Se₂₆", "nominal_atomic_percent": {"As": 20.0, "S": 32.0, "Sb": 22.0, "Se": 26.0}, "how_its_cells_were_made": "A learned potential (a NEP) cooled 6 melts of about 100 atoms (starting temperature 1200 K) at 0.7 K/ps, under 0.3 GPa, and another, PET-MAD, annealed them. VASP, in r²SCAN+rVV10 without spin, then relaxed each glass's atoms and volume at 0 K. The melts were cooled under a load, which was chosen to bring six trial glasses near their measured densities. So fast a quench leaves more disorder than a real glass has, and the composition may really crystallise or unmix.", "cell": "Number 5 of 6. One cell's values scatter about the glass's.", "atoms_in_the_cell": {"As": 20, "S": 32, "Sb": 22, "Se": 26}, "structure": {"method": "A learned potential's quench, last relaxed in r²SCAN+rVV10 by our DFT code.", "cubic_cell_side_angstrom": 14.168, "positions_angstrom": {"As": [[11.74, 0.88, 13.11], [13.28, 4.26, 12.7], [7.91, 10.7, 3.63], [6.7, 0.51, 11.54], [7.34, 10.16, 8.52], [2.94, 5.92, 12.77], [1.44, 12.35, 10.92], [1.14, 13.77, 3.81], [3.07, 10.29, 7.83], [9.11, 2.24, 8.76], [0.67, 4.32, 8.53], [2.73, 8.29, 2.06], [12.8, 0.23, 10.88], [4.08, 4.45, 5.66], [7.19, 0.15, 4.19], [4.78, 0.26, 0.98], [2.77, 10.62, 4.67], [1.92, 7.23, 4.29], [3.09, 0.36, 13.32], [10.37, 3.0, 10.77]], "S": [[3.37, 7.65, 11.35], [0.55, 5.73, 11.63], [9.88, 1.03, 11.76], [1.69, 5.06, 3.66], [0.32, 0.68, 7.16], [12.51, 8.58, 10.54], [5.23, 3.67, 3.84], [4.28, 9.75, 13.52], [5.31, 5.88, 13.59], [12.85, 5.37, 8.02], [12.54, 12.43, 5.22], [11.66, 5.85, 12.67], [0.16, 11.31, 12.5], [1.86, 6.87, 0.5], [11.12, 13.55, 8.19], [8.8, 3.91, 13.54], [0.84, 0.4, 11.01], [5.51, 9.62, 9.77], [4.44, 9.9, 6.02], [1.34, 10.74, 6.41], [0.19, 11.59, 9.2], [8.7, 2.56, 2.73], [9.98, 9.75, 3.52], [9.29, 11.18, 6.36], [8.54, 7.35, 13.21], [3.78, 4.31, 10.34], [10.47, 6.59, 1.69], [6.34, 12.93, 5.74], [7.07, 12.7, 10.58], [6.09, 12.98, 14.0], [11.1, 8.09, 6.97], [8.11, 6.4, 4.6]], "Sb": [[11.57, 11.33, 7.21], [5.03, 11.07, 1.13], [0.73, 2.92, 6.2], [9.76, 7.55, 9.0], [4.31, 6.43, 9.21], [11.09, 3.25, 2.28], [10.54, 6.73, 4.29], [7.9, 4.12, 5.51], [3.71, 4.78, 2.21], [10.18, 9.08, 1.14], [12.28, 12.23, 2.01], [6.11, 7.91, 12.29], [8.09, 5.81, 0.82], [12.54, 11.08, 10.83], [13.39, 7.64, 12.63], [5.91, 4.07, 11.62], [12.23, 0.53, 6.21], [8.3, 13.26, 7.3], [8.23, 1.76, 0.48], [0.32, 1.71, 0.87], [4.74, 11.83, 10.76], [13.6, 7.61, 7.34]], "Se": [[7.12, 9.61, 1.6], [9.19, 9.9, 10.07], [11.3, 12.79, 13.72], [0.71, 12.46, 1.77], [12.72, 9.7, 1.19], [9.34, 4.39, 7.78], [13.72, 7.63, 4.66], [9.03, 0.91, 5.58], [12.44, 2.3, 9.67], [5.74, 2.41, 0.53], [3.7, 12.55, 8.43], [4.71, 7.12, 2.78], [11.3, 4.22, 4.66], [3.34, 12.99, 4.45], [8.49, 12.85, 2.71], [5.94, 4.46, 7.21], [7.58, 7.99, 7.56], [12.42, 1.12, 2.88], [6.75, 2.08, 9.54], [2.09, 1.59, 2.76], [6.93, 6.06, 10.32], [13.9, 4.28, 0.9], [4.29, 0.69, 11.22], [3.23, 2.37, 6.51], [2.07, 6.04, 7.61], [2.4, 2.61, 13.51]]}}, "density": {"method": "The volume that VASP's r²SCAN+rVV10 gave after the learned potential's quench.", "known_error": "It was about 4% under the measured density in 32 chalcogenide glasses and films.", "g_per_cm3": 4.24}, "thermal_conductivity": {"method": "Calculated by the harmonic theory of Allen and Feldman, in r²SCAN+rVV10 without spin, by our plane-wave PAW DFT code. That relaxed the cell's atoms again at its volume, to 0.003 eV/Å, and found its force constants by perturbation theory, at 300 eV and Γ. They were interpolated to 4×4×4 wavevectors, with the long-ranged forces of the Born charges. A mode's diffusivity sums its couplings to the others by the heat flux, and we gave that sum's delta function a Gaussian's standard deviation of 0.43 meV, which is four spacings of the lower half of the modes. The modes have Bose–Einstein statistics, and the structure is frozen at every temperature. Anharmonicity, the long free paths of sound waves, any electrons' heat and a film's interfaces are left out.", "known_error": "It usually reads low, and it failed its check on changes. For about 35 chalcogenide glasses and films at room temperature, it gave a median of about 0.75 of the measured value, and 0.6 to 1.15 for eight in ten. Most bulk selenides read about 0.7, as did Ge₂Sb₂Te₅, the best-measured film, while one laboratory's films and two Te-rich glasses mostly read high. It followed the changes among bulk Ge–Ga–Se glasses, but among like tellurides it did worse than assuming none. Other temperatures are unchecked, and many such glasses soften or crystallise below 600 K.", "at_300_k_w_per_m_k": 0.176, "along_x_y_and_z_at_300_k_w_per_m_k": [0.188, 0.168, 0.172], "by_temperature_w_per_m_k": {"100 K": 0.156, "150 K": 0.167, "200 K": 0.172, "250 K": 0.175, "300 K": 0.176, "400 K": 0.178, "500 K": 0.179, "600 K": 0.179}}, "dielectric_response": {"method": "Perturbation theory in r²SCAN+rVV10 by our DFT code, on one shifted k-point, with the ions' part from the harmonic modes at Γ. One soft mode can dominate that part in a cell.", "known_error": "These weren't checked against measurements, and defect levels in a quenched cell's gap can inflate them. In 99 chalcogenide cells the electronic constant was a median 6% above that of a method in VASP, and the static one 9%.", "electronic_dielectric_constant": 8.74, "static_dielectric_constant": 23.5, "mean_born_charges_e": {"As": 1.77, "S": -1.96, "Sb": 3.2, "Se": -1.66}}, "run_times": ["r²SCAN+rVV10 relaxation, perturbation theory with a field and Allen–Feldman sums in our DFT code (100 atoms): 981 s on 16 vCPUs (AMD EPYC)."]}